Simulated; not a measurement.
{"formula": "C17H17ClN2O3", "space_group": "P-1", "property": "point defect", "of": {"defect": "S on O's site", "site": ["O", "2i", 0.1271, 0.0579, 0.2573]}, "method": {"name": "HSE06 supercell at one k-point, with the atoms held where r²SCAN+rVV10 left them after a search in PBEsol, and corrected for its size", "program": "VASP 6.6.1, with our DFT code for the band gap and the permittivities, and pydefect 0.10.1 for the correction"}, "notes": ["Charges from +2 to −4 were calculated, in a supercell of 160 atoms whose images lie 10.7 Å apart. There, at one mean-value k-point, away from Γ, VASP relaxed 26 defect structures with PBEsol, and then, with r²SCAN+rVV10, the best at each charge that the defect held. A relaxation stops, often at its first step in the second functional, once it is predicted to gain under 4 meV more in the first or 8 meV in the second, and that gain is counted. One that runs out of steps may have up to 50 meV left. The size correction (after Kumagai and Oba) uses a static permittivity of 3.1 to 3.6 by axis. Of three sites it is on the one that is lowest at a charge of 0, by 0.05 and 0.82 eV in PBEsol. Its other charges were started only there, and on another site its levels may differ.", "An electron that might trap itself beside it wasn't sought. Only the nearest neighbours are listed, so longer bonds may be left out.", "The remaining notes are on the crystal's structure and ground state.", "In a crystal of molecules, the gap in r²SCAN+rVV10 was typically 35 to 45% narrower than by G₀W₀ in our tests."], "caution": "Some of these results are doubtful; see the notes after them.", "structure": {"cell": {"a": 8.297, "b": 9.509, "c": 11.107, "alpha": 112.41, "beta": 97.36, "gamma": 106.4}, "sites": [["C", "2i", 0.0124, 0.4633, 0.2704], ["C", "2i", 0.1009, 0.9589, 0.3169], ["C", "2i", 0.0781, 0.1029, 0.6707], ["C", "2i", 0.1038, 0.5289, 0.8399], ["C", "2i", 0.1259, 0.2681, 0.6715], ["C", "2i", 0.1493, 0.6498, 0.9719], ["C", "2i", 0.1649, 0.3999, 0.8151], ["C", "2i", 0.1788, 0.8751, 0.6742], ["C", "2i", 0.1951, 0.0293, 0.665], ["C", "2i", 0.2527, 0.6448, 0.0776], ["C", "2i", 0.3127, 0.2299, 0.1803], ["C", "2i", 0.3006, 0.1063, 0.235], ["C", "2i", 0.2668, 0.3942, 0.922], ["C", "2i", 0.2786, 0.2976, 0.611], ["C", "2i", 0.311, 0.5158, 0.0527], ["C", "2i", 0.307, 0.4174, 0.5648], ["C", "2i", 0.3934, 0.2189, 0.6141], ["H", "2i", 0.0132, 0.2681, 0.6091], ["H", "2i", 0.0404, 0.3517, 0.2312], ["H", "2i", 0.0449, 0.533, 0.6456], ["H", "2i", 0.045, 0.8035, 0.661], ["H", "2i", 0.1001, 0.7486, 0.9914], ["H", "2i", 0.1368, 0.5654, 0.3114], ["H", "2i", 0.2083, 0.1826, 0.0887], ["H", "2i", 0.2378, 0.8042, 0.604], ["H", "2i", 0.3079, 0.3419, 0.2556], ["H", "2i", 0.2855, 0.7403, 0.179], ["H", "2i", 0.3148, 0.9961, 0.1647], ["H", "2i", 0.3139, 0.2943, 0.9033], ["H", "2i", 0.3976, 0.155, 0.3307], ["H", "2i", 0.4372, 0.2593, 0.155], ["H", "2i", 0.3915, 0.5101, 0.1343], ["H", "2i", 0.3867, 0.8263, 0.4136], ["H", "2i", 0.4094, 0.666, 0.4484], ["O", "2i", 0.1271, 0.0579, 0.2573], ["O", "2i", 0.2137, 0.9141, 0.3545], ["O", "2i", 0.3586, 0.0965, 0.6526], ["N", "2i", 0.3212, 0.5173, 0.5265], ["N", "2i", 0.4555, 0.755, 0.4183], ["Cl", "2i", 0.3004, 0.9232, 0.8412]], "relaxed_in": "r²SCAN+rVV10", "starting_structure": "a measured one from the Crystallography Open Database"}, "values": {"host_band_gap_eV": 3.48, "stable_charges": null, "transition_levels": [{"charges": "0/-2", "above_valence_band_eV": null, "below_conduction_band_eV": null}]}, "ground_state": {"method": "r²SCAN+rVV10", "program": "our DFT code", "energy_above_hull_meV_per_atom": 246, "magnetic_order": "none"}, "notes_on_the_results": {"notes": ["VASP then ran HSE06 on four of the defect's structures and on the perfect cell, with the atoms held. Those are the states that were stable in r²SCAN or might become so, and the hybrid hasn't tested any other charge. The valence-band top is the perfect cell's highest level, moved by r²SCAN's step from its k-point to the true top, and the gap of 3.5 eV is HSE06's by our DFT code.", "The study in r²SCAN has these doubts. At a charge of −3 the last electron lies on the host, is repelled by the defect, and is bound by less than the conduction-band bottom moves from r²SCAN to HSE06, so that charge isn't counted. At a charge of −1, but for the move of the conduction-band bottom to HSE06's, electrons are bound hardly more deeply than in the perfect crystal, if at all, and may lie on the host. So that charge isn't counted. Whether a charge more negative than 0 is stable isn't known, since that turns on an energy that this method can't give. The hybrid ran only on its structures, so a level beside a charge of −1 isn't settled here either.", "As the Fermi level rises through the gap, the defect's charge seems to go from 0 to −2. (0/−2) isn't settled, and came out 3.12 eV above the valence-band top and 0.36 eV below the conduction-band bottom. It takes more than one electron at once (negative U), and there the charge −1 lies 0.11 eV higher. No positive state was found to be stable in the gap.", "Counting from the valence-band top, the study from r²SCAN+rVV10's energies, in the same gap, has (0/−1) at 2.84 eV; (−1/−2) at 2.96 eV; (−2/−3) at 3.45 eV. Not all of that study's levels are settled.", "At a charge of 0, it has 2 C at 1.74 to 1.81 Å, where O had 2 C at 1.33 to 1.47 Å, and lies 0.6 Å off the site, and 2 H atoms have moved 0.6 to 0.8 Å away from the defect's site. At a charge of −2, it has 2 C at 1.74 to 1.80 Å, where O had 2 C at 1.33 to 1.47 Å, and lies 0.6 Å off the site, and one Cl atom has moved 1.2 Å off its site.", "At a charge of −2, HSE06 leaves a force of 0.7 eV/Å, net of any in the perfect cell, on an atom, so that state might gain up to some tenths of an eV by relaxing.", "HSE06 often makes so wide a gap too narrow, by a few tenths of an eV or, in the widest, by over 2 eV, so levels may lie further from one edge or both than is given, and one just inside the true gap may be missed.", "The remaining notes are on the crystal's structure and ground state.", "The crystal's relaxation moved far from the starting structure.", "Its volume ends 8% smaller than in the measured structure from which it began. The calculation leaves out thermal and zero-point expansion."], "on_the_method": {"known_error": "This sort of defect wasn't checked systematically, but donors' levels deeper than 0.1 eV were 0.3 eV from measured ones on average, and anion vacancies' 0.5 eV."}}, "run_times": {"this_property": ["Our DFT code, r²SCAN single point, 2 runs (80 atoms): 20 s (60 k-points) and 29 s (12 k-points) on 16 vCPUs.", "Our DFT code, r²SCAN single point with band energies, 3 runs (80 atoms): from 35 s (12 k-points, bands at 81 k-points) to 62 s (12 k-points, bands at 70 k-points) on 16 vCPUs, summing to 2.5 min.", "Our DFT code, HSE06 single point with band energies (80 atoms, 12 k-points, bands at 4 k-points): 6.3 min on 32 vCPUs (Intel Xeon).", "Our DFT code, r²SCAN DFPT Γ-point phonons, permittivity and Born charges with their ground state (80 atoms, 36 k-points, further k-points of its own for the field's response): 36 min on 16 vCPUs (Intel Xeon).", "pydefect, finite-size charge corrections, 28 runs: 2 to 4 s each on 4 vCPUs (AMD EPYC), summing to 65 s.", "Its runs, timed or not, include those on the perfect crystal, and the semilocal search for the defect's structures."]}}